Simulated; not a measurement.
{"formula": "RbCrO3Cl", "space_group": "P2_1/c", "property": "surface energy and band edges", "of": {"face": "(0 0 1)", "termination": "O, with RbCrCl at 1.28 Å beneath it as cut"}, "method": {"name": "r²SCAN on a slab, with HSE06 for the band edges that are marked so", "program": "dft", "known_error": "In our tests on ten faces, ionisation energies were on average 0.4 eV off in HSE06 and 0.8 in r²SCAN, and up to 1.1 and 1.7 too low (MgO), and seven faces' affinities 0.3 and 0.4 eV off on average, and up to 0.9 and 1.2; the surface energy is untested."}, "notes": ["The band edges are the crystal's own, and leave out the face's states in the gap.", "The cut isn't flat, but goes round some atoms.", "The cut breaks 13.1 Rb–O (2.92 to 3.35 Å) and 3.3 Rb–Cl (3.56 Å) bonds per nm², for the two new faces together.", "The slab is bare and stoichiometric. A learned potential (PET-OMat) chose its cut and starting positions, from which r²SCAN relaxed it, with its middle held. A reconstruction may have been missed.", "The remaining notes are on the crystal's structure and ground state.", "In a chromate or an alkali metal's vanadate, the gap in r²SCAN can be too wide, as four were by 15 to 23% in our tests."], "values": {"surface_energy_J_per_m2": 0.15, "ionisation_energy_eV": 7.68, "electron_affinity_eV": 4.56, "ionisation_energy_hse06_eV": 8.5, "electron_affinity_hse06_eV": 4.11, "gap_at_face_eV": 3.02, "filled_surface_states_above_valence_top_eV": 0.11, "tensile_surface_stress_averaged_over_directions_N_per_m": 0.2, "outer_atoms_move_out_from_slab_middle_A": {"O": -0.15}}, "structure": {"cell": {"a": 8.038, "b": 7.583, "c": 8.023, "beta": 90.9}, "sites": [["Rb", "4e", 0.1833, 0.1446, 0.1353], ["Cr", "4e", 0.2223, 0.6275, 0.1299], ["Cl", "4e", 0.4521, 0.7213, 0.6411], ["O", "4e", 0.0718, 0.7341, 0.6178], ["O", "4e", 0.2072, 0.5113, 0.2953], ["O", "4e", 0.2233, 0.5011, 0.9707]], "relaxed_in": "r²SCAN", "starting_structure": "a measured one from the Crystallography Open Database", "slab": {"atoms": 72, "thickness_A": 24.1, "surface_cell": {"a": 7.58, "b": 8.04, "gamma": 90.0}}}, "ground_state": {"method": "r²SCAN", "program": "dft", "energy_above_hull_meV_per_atom": 5, "magnetic_order": "none"}, "notes_on_the_results": {"notes": ["Another cut of this face gives 0.13 J/m²."]}, "run_times": {"this_property": ["The learned potential PET-OMat, first guess at the structure, which DFT may not use (24 atoms): 14 s on 4 vCPUs (AMD EPYC).", "The learned potential PET-OMat, screening and relaxations of candidate slabs, 4 runs: from 7 s (at most 200 atoms) to 18 min (at most 128 atoms, 16 faces) on 16 vCPUs (AMD EPYC), summing to 25 min.", "r²SCAN relaxation in a fixed cell, 12 runs (6 k-points, cell with vacuum): from 25 s (48 atoms, 5 steps) to 63 s (72 atoms, 8 steps) on 16 vCPUs, summing to 8.1 min.", "r²SCAN single point, 15 runs (cell with vacuum): from 12 s to 76 s (both of those: 48 atoms, 9 k-points) on 16 vCPUs, summing to 6.9 min.", "r²SCAN single point, 6 runs: from 13 s (24 atoms, 3×3×3 k-mesh) to 50 s (48 atoms, 4 k-points, cell with vacuum) on 4 vCPUs, summing to 3.1 min.", "r²SCAN single point with band energies, 6 runs (72 atoms, cell with vacuum): from 45 s to 84 s (both of those: 9 k-points, bands at 16 k-points) on 16 vCPUs, summing to 6.5 min.", "r²SCAN single point with band energies, 2 runs (24 atoms, bands at 1 k-point): 12 s (12 k-points) and 17 s (3×3×3 k-mesh) on 4 vCPUs.", "HSE06 single point with band energies (24 atoms, 12 k-points, bands at 1 k-point): 22 s on 16 vCPUs (AMD EPYC).", "HSE06 single point, 6 runs (48 atoms, 4 k-points, cell with vacuum): 54 s to 1.9 min each on 16 vCPUs, summing to 7.9 min.", "Together these used 15 vCPU-hours.", "These runs were for 6 cuts of its faces together."]}}